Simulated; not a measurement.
{"formula": "CsCu3TiSe4", "space_group": "P2_1/m", "property": "relaxed structure and formation energy", "method": {"name": "r²SCAN+rVV10", "program": "dft", "known_error": "On compounds with a large volume per atom in our tests, it missed measured formation enthalpies by 0.06 eV per atom and volumes by 1.7% on average. Its competing phases and elements may have used one too. Put on one zero, their energies agreed within 0.13 meV per atom in nine of ten, but about one magnetic run in fifty ended in another state."}, "notes": ["A learned potential took the relaxation's first steps, and DFT finished it. No distortion of lower symmetry was looked for, except any that an order of spins or orbitals brings, so the crystal may be unstable against one.", "The hull is built from a list of measured and predicted phases of these elements, in the same method. Most of those were relaxed by a learned potential and then loosely by DFT, which in a few left the potential's cell as it was.", "In our tests the cohesive energies of 22 transition metals missed by 0.4 eV per atom on average, and a compound carries its elements' errors in proportion.", "A label such as Cu1 counts that element's sites, in the structure's order.", "The formation energy is relative to bcc Cs, fcc Cu, ω-Ti (lower in r²SCAN+rVV10 than its usual form) and trigonal Se.", "r²SCAN+rVV10 puts Cu's and Ag's filled d levels too high, so such a compound's gap is typically 0.6 to 1.1 eV too narrow, and can close."], "caution": "Some of these results are doubtful; see the notes after them.", "structure": {"cell": {"a": 5.773, "b": 7.68, "c": 10.146, "beta": 106.28}, "sites": [["Cs", "2e", 0.1988, 0.25, 0.3806], ["Cu", "2e", 0.6529, 0.25, 0.8032], ["Cu", "4f", 0.2814, 0.5103, 0.0026], ["Ti", "2e", 0.1467, 0.25, 0.7933], ["Se", "2e", 0.026, 0.25, 0.0067], ["Se", "2e", 0.8036, 0.25, 0.6042], ["Se", "4f", 0.3866, 0.5063, 0.7865]], "relaxed_in": "r²SCAN+rVV10", "before_relaxation": {"source": "a calculated one from the Materials Project", "space_group": "P2_1/m", "cell": {"a": 5.825, "b": 7.855, "c": 10.392, "beta": 106.25}, "sites": [["Cs", "2e", 0.1996, 0.25, 0.378], ["Cu", "2e", 0.6504, 0.25, 0.8003], ["Cu", "4f", 0.28, 0.5058, 0.0021], ["Ti", "2e", 0.1466, 0.25, 0.7947], ["Se", "2e", 0.021, 0.25, 0.0031], ["Se", "2e", 0.808, 0.25, 0.6062], ["Se", "4f", 0.3869, 0.5031, 0.7892]]}}, "values": {"formation_energy_eV_per_atom": -0.866, "energy_above_hull_meV_per_atom": 0, "cohesive_energy_eV_per_atom": 4.08, "band_gap_eV": 1.42, "gap_is_direct": false, "least_direct_gap_eV": 1.61, "density_g_per_cm3": 5.29, "volume_Å3_per_atom": 23.99, "magnetic_order": "none", "dimensions_of_bonding": 3, "is_polar": false, "nearest_neighbours_Å": {"Ti–Se": 2.34, "Cu–Se": 2.41, "Cs–Se": 3.59}, "neighbours": {"Cs": "9 Se at 3.59 to 3.84 Å [2 more Se at 4.42 Å]", "Cu1": "4 Se (1 at 2.41, 2 at 2.47 and 1 at 2.53 Å), 2 Cu at 2.64 Å and 2 Ti at 2.88 and 2.90 Å [CuSe₄ tetrahedron, angles 105 to 115°]", "Cu2": "4 Se at 2.43 to 2.54 Å, 2 Cu at 2.54 and 2.64 Å and 1 Ti at 2.86 Å [CuSe₄ tetrahedron, angles 100 to 117°]", "Ti": "4 Se (1 at 2.34, 2 at 2.42 and 1 at 2.45 Å) and 4 Cu (2 at 2.86, 1 at 2.88 and 1 at 2.90 Å) [TiSe₄ tetrahedron]", "Se1": "1 Ti at 2.45 Å, 5 Cu (2 at 2.49, 1 at 2.53 and 2 at 2.54 Å) and 1 Cs at 3.64 Å", "Se2": "1 Ti at 2.34 Å, 1 Cu at 2.41 Å (Ti–Se–Cu 75°) and 4 Cs (1 at 3.59, 1 at 3.64 and 2 at 3.84 Å)", "Se3": "1 Ti at 2.42 Å, 3 Cu (1 at 2.43, 1 at 2.44 and 1 at 2.47 Å) and 2 Cs at 3.79 and 3.82 Å"}, "lowest_mixture_of_other_formulas": [{"formula": "Cu4TiSe4", "space_group": "I-42m", "share_of_atoms": 0.5, "formation_energy_eV_per_atom": -0.565, "structure_is_by_analogy": true}, {"formula": "Cs2Cu2TiSe4", "space_group": "P4_2/mcm", "share_of_atoms": 0.5, "formation_energy_eV_per_atom": -1.147, "structure_is_from": "the Materials Project"}], "energy_above_that_mixture_meV_per_atom": -10}, "notes_on_the_results": {"notes": ["Through its 4 Se, Cu1 shares edges with 2 Cu and 2 Ti, and corners with 4 Cu (Cu–Se–Cu 105 to 111°). Through its 4 Se, Cu2 shares edges with 3 Cu and 1 Ti, and corners with 6 Cu (Cu–Se–Cu 93 to 172°) and 2 Ti. Through its 4 Se, Ti shares edges with 4 Cu, and corners with 4 Cu. That count leaves out Cs.", "Learned potentials relaxed some other structures of this formula and put them higher, and DFT didn't calculate them, so one may still be lower.", "No moments survive from a start with parallel spins.", "The band gap is indirect, from a point near k = (0.41, 0, 0.24) to the zone-boundary point k = (0, 0, 0.5). The least direct gap lies at a point near k = (0.4, 0, −0.6). Here k is in the reciprocal axes of the conventional cell."]}, "run_times": {"relaxation_and_ground_state": ["r²SCAN+rVV10 single point, 2 runs (18 atoms): 12 s (90 k-points) and 14 s (24 k-points, spin-polarised) on 16 vCPUs (AMD EPYC).", "r²SCAN+rVV10 relaxation (18 atoms, 24 k-points, 6 steps): 16 s on 16 vCPUs (AMD EPYC).", "r²SCAN+rVV10 single point with band energies, 4 runs (18 atoms, 24 k-points): from 6 s (bands at 10 k-points) to 22 s (bands at 52 k-points) on 16 vCPUs (AMD EPYC), summing to 62 s.", "Together these used 28 vCPU-minutes."]}}